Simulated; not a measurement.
{"material": "amorphous Cu₅₈Si₂₈P₁₄", "nominal_atomic_percent": {"Cu": 58.0, "P": 14.0, "Si": 28.0}, "how_its_cells_were_made": "The learned potential PET-MAD-S 1.6 cooled 6 melts of about 100 atoms (starting temperature 1100 to 1200 K) at 12 to 13 K/ps, with its pressure corrected to DFT's, to 45% of their starting temperature, and then to 300 K in a few ps. VASP, in r²SCAN at one k-point, without spin, then relaxed each glass's atoms and volume at 0 K. So fast a quench leaves more disorder than a real glass has, and the composition may really crystallise or unmix.", "cell": "Number 6 of 6. One cell's values scatter about the glass's.", "atoms_in_the_cell": {"Cu": 58, "P": 14, "Si": 28}, "structure": {"method": "A learned potential's quench, relaxed in r²SCAN by VASP.", "cubic_cell_side_angstrom": 11.408, "positions_angstrom": {"Cu": [[9.98, 0.35, 10.16], [10.44, 8.35, 10.43], [7.13, 7.67, 1.55], [2.79, 6.54, 5.69], [5.69, 8.49, 4.53], [4.4, 6.29, 9.17], [1.17, 10.96, 3.92], [10.44, 6.9, 8.42], [8.37, 9.68, 4.86], [7.05, 10.52, 8.13], [3.08, 10.56, 1.71], [7.88, 7.97, 10.54], [8.12, 7.14, 4.9], [0.41, 1.25, 5.61], [9.94, 4.38, 7.02], [0.64, 0.37, 8.06], [0.39, 5.54, 10.05], [3.39, 7.71, 0.93], [1.02, 6.96, 0.74], [3.71, 4.84, 3.7], [6.22, 1.2, 7.12], [7.97, 4.66, 8.49], [2.53, 2.65, 4.91], [2.51, 10.49, 9.09], [6.23, 6.18, 7.54], [4.37, 2.45, 3.09], [5.99, 8.38, 8.94], [6.25, 3.7, 7.04], [9.62, 2.32, 5.12], [5.34, 6.07, 5.11], [4.55, 5.36, 0.02], [2.98, 10.71, 5.69], [9.95, 6.93, 1.17], [2.22, 6.68, 3.06], [3.64, 8.49, 9.87], [3.97, 2.65, 7.24], [0.04, 5.43, 2.5], [1.27, 8.07, 9.12], [4.67, 1.06, 5.29], [5.23, 9.36, 1.48], [10.56, 8.58, 4.87], [6.98, 8.56, 6.62], [8.1, 1.47, 11.1], [7.06, 2.42, 4.95], [9.13, 8.41, 2.93], [8.39, 3.87, 10.76], [1.74, 8.61, 4.66], [6.64, 0.1, 1.34], [1.73, 9.36, 11.29], [8.37, 0.43, 6.09], [0.56, 10.17, 6.19], [8.34, 0.41, 3.41], [6.78, 5.87, 10.24], [4.92, 6.77, 2.57], [2.09, 5.92, 8.1], [6.81, 2.45, 9.25], [4.8, 10.59, 3.66], [0.6, 7.68, 6.7]], "P": [[8.38, 0.88, 8.62], [0.86, 9.86, 1.88], [4.62, 0.01, 0.09], [0.5, 4.11, 8.14], [10.15, 6.45, 5.76], [10.48, 4.85, 0.43], [0.26, 1.99, 1.71], [0.29, 10.42, 9.93], [5.14, 3.6, 1.31], [6.96, 6.12, 3.29], [2.5, 6.48, 10.51], [2.67, 1.58, 8.94], [8.98, 8.92, 0.74], [3.08, 0.69, 3.59]], "Si": [[0.68, 5.34, 6.25], [8.42, 2.66, 7.15], [9.65, 2.77, 1.0], [8.91, 11.15, 0.96], [7.09, 9.82, 2.9], [6.36, 10.68, 5.48], [4.96, 10.43, 9.44], [6.62, 3.94, 2.99], [0.15, 7.93, 2.85], [8.63, 2.74, 3.1], [1.48, 4.69, 4.17], [1.56, 2.41, 7.19], [8.57, 8.73, 8.44], [5.4, 4.21, 9.27], [5.82, 1.92, 11.34], [5.53, 7.63, 11.19], [4.74, 7.84, 6.79], [8.44, 6.63, 7.26], [4.14, 5.07, 7.07], [9.24, 5.97, 10.19], [4.95, 3.52, 5.14], [2.62, 8.84, 7.1], [10.28, 11.08, 4.79], [10.73, 0.07, 2.37], [11.37, 2.95, 3.76], [4.04, 0.27, 7.62], [3.57, 8.58, 3.22], [10.81, 9.4, 8.05]]}}, "density": {"method": "The volume that VASP's r²SCAN gave after the learned potential's quench.", "known_error": "Against 31 measured amorphous metals it was 3% high on average, and its root-mean-square error in a change was 9%.", "g_per_cm3": 5.49}, "resistivity": {"method": "Calculated by the Kubo–Greenwood formula, in r²SCAN without spin, by our plane-wave PAW DFT code, at 500 eV on a shifted 3×3×3 mesh. The formula's delta function is broadened to a half-width of 0.1 eV at 1/e of its height. The conductivity is averaged over the axes. The structure is VASP's relaxed one, with no thermal motion, so the temperature enters only by the Fermi function. Spin–orbit coupling, localisation beyond the cell, and a real sample's impurities, voids and surfaces are left out.", "known_error": "It narrowly missed our bar on 93 measured amorphous metals with under 40% of Mn, Fe and Co. It was about 10% low on average, and the root-mean-square error of the logarithm was 26% (32% among films), against 53% for one constant. By a split made afterwards, the 71 that are based on transition metals give 21% against 28%, with 83% of clearly different pairs in the right order, where our bar is 85%. All ten that measure over 300 µΩ cm came out at 0.4 to 0.7 of that. Only one of the 93 held nitrogen, and none was a boride or phosphide of an early transition metal.", "cautions": ["Some of these results are doubtful; see the notes after them."], "at_300_k_microohm_cm": 290.0, "at_other_broadenings_microohm_cm": {"0.05 eV": 420.0, "0.2 eV": 258.0, "0.4 eV": 235.0}, "notes_on_the_results": {"cautions": ["In this cell, the program found no broadening at which the conductivity is level at 300 K.", "Halving or doubling the broadening changes it by over a fifth, so it isn't converged.", "The ten checked alloys that were calculated at over 200 µΩ cm came out at 0.5 to 1.4 of their measured values, and mostly too low."]}}, "density_of_states": {"method": "Our sums over the same levels, in r²SCAN without spin, by our plane-wave PAW DFT code, each broadened by exp(−x²/s²) with s = 0.15 eV, and counting both spins.", "known_error": "It wasn't checked against measurements. A measured Sommerfeld coefficient is larger than the bare one, by the electrons' coupling to vibrations and spins.", "at_the_fermi_level_per_ev_and_atom": 0.25}, "run_times": ["r²SCAN ground state and Kubo–Greenwood sums in our DFT code (100 atoms): 235 s on 16 vCPUs (AMD EPYC)."]}